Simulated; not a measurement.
{"material": "amorphous SiO₂/largely crystalline HfO₂ with an oxide layer of 50% Mg and 50% Tm, at 3.6×10¹⁴ cations/cm²", "family": "thinner and thicker dipole layers between amorphous silica and largely crystalline hafnia", "design": {"dopant": "Mg", "codopant": "Tm", "share": 50, "cations": 4}, "added_cations_1e14_per_cm2": {"Mg": 1.81, "Tm": 1.81}, "method": "Learned potentials made this structure. NEP89 quenched the two films, and PET-MAD relaxed them, and then, with every mass set to 25 u, melted the middle of the stack at 5000 K, held it at 3200 K for 4.5 ps, cooled it to 1400 K in 9 ps and then to 100 K, and relaxed it. r²SCAN in our DFT code at 500 eV (PAW, Γ point, dipole correction) then relaxed it for up to 12 steps, towards 0.12 eV/Å. Atoms tagged 0 stayed where the potentials put them, and those tagged 2 moved as one body. The undoped stacks' and crystalline oxides' values were calculated beforehand in our DFT code, with the same PAW files. A threshold shift is the vacuum step of a blank, which is the same stack with a layer of HfO₂, less this stack's. The learned potential is poor for open 4f shells, so it melted Lu in place of Tm, and only the DFT relaxation tells the two apart. There Tm is trivalent, with its 4f electrons held in the core, so their levels are left out of the gap. The blank's layer has as many cations as this one. What HSE06 adds to the blank is taken from a blank with eight. No cell was tested for whether bonds still join the silica to the hafnia.", "check_against_measurements": "At this dose the method failed its check. With La, Al and Y, mean shifts from the blank were 0.165 V off, where predicting no shift gives 0.166, though the three came out in the measured order. From the stack with no layer, which wasn't the check's zero, they were 0.05 V off. The measured values were interpolated or scaled from other doses, and the other elements and quantities are unchecked at this one. Measured with Mg alone, in other stacks: −0.2 V (Ritzenthaler et al., ICICDT 2015) and −0.5 V (Sato et al., VLSI Symposium 2008), both at unknown doses. No measured shift was compared for Tm.", "limits": "There is no silicon channel, gate metal or fixed charge, and the layer was put at the interface by hand. The potentials have no explicit long-range electrostatics. PET-MAD's energies favour large dipoles more than r²SCAN's do, so it probably exaggerates differences between layers. The slab's free faces can set its gap. The melt's height is fixed by an assumed volume for each oxide, which the added thickness mostly repeats.", "note": "This is one small glass. Its step scatters from glass to glass by 0.6 to 1.2 V, depending on the layer, so only the mean of many is a prediction. A state's shares are as our DFT code divides it among the atoms, and another division would give other shares.", "caution": "Some of these results are doubtful; see the notes after them.", "zero_of_the_shifts": "The blank only adds HfO₂ to HfO₂, which should shift nothing, yet its vacuum step lies 0.21 ± 0.05 V from that of the stack with no layer, for an unknown cause. So the zero of these shifts is unsure by about that much, and those from the blank were mostly more negative than the measured ones.", "threshold_shift_of_all_cells_V": {"mean": -0.26, "standard_error": 0.084, "cells": 127, "mean_from_the_stack_with_no_layer": -0.047}, "r2SCAN": {"vacuum_step_hafnia_less_silica_eV": -0.802, "slab_gap_eV": 3.823, "highest_filled_state_shares": {"O": 0.95, "Si": 0.0, "Hf": 0.05, "Tm": 0.0, "Mg": 0.0}, "lowest_empty_state_shares": {"O": 0.41, "Si": 0.0, "Hf": 0.59, "Tm": 0.0, "Mg": 0.0}, "threshold_shift_V": -0.626, "largest_force_left_eV_per_angstrom": 0.071, "dopants": {"Mg": {"effective_coordination_number": 4.34, "oxygen_bond_angstrom": 2.049, "share_of_its_oxygens_on_Si": 0.6, "share_of_its_oxygens_on_Hf": 0.6}, "Tm": {"effective_coordination_number": 5.16, "oxygen_bond_angstrom": 2.212, "share_of_its_oxygens_on_Si": 0.55, "share_of_its_oxygens_on_Hf": 0.64}}, "Si_O_Si_bridges": 44, "oxygens_on_one_Si": 8, "O_O_bonds": 0}, "structure_from_the_learned_potentials": {"cell_angstrom": [10.5, 10.5, 27.0], "elements": "O O O O O Si Si O O O O O O O Si O O Si O O O Si Si Si Si O O Si O O O Si O Si O O O O O O O Si O O O Si O Si O O Si Si O O Si O Si O O Si Si O O O Si O Si O O Si O Si O O O O Hf Hf O Hf Hf O O O O O O O O Hf O O Hf Hf O Hf O Hf Hf O O O Hf O Hf Hf O Hf O Hf O O O O Hf O Hf Hf O Hf O Hf O Hf O O O O O O O O O O O O O O O Hf Hf Hf O O O Tm O O Mg Tm Mg O O", "tags": "000100001100000111100001011101001111100100100110101111101101001110011110211212212211111222212122211111211222112122121222111211122212112221212112111111111", "positions_angstrom": [[8.595, 2.858, 5.049], [7.49, 2.323, 7.359], [4.572, 2.184, 7.644], [5.047, 6.591, 11.494], [8.938, 7.068, 8.301], [7.246, 3.088, 5.95], [4.482, 1.883, 6.054], [7.182, 4.684, 6.233], [5.983, 3.444, 9.475], [3.69, 2.264, 10.134], [0.291, 10.341, 7.714], [3.583, 8.041, 5.597], [9.866, 8.601, 6.008], [5.073, 6.066, 6.161], [10.054, 2.414, 5.651], [7.112, 3.565, 11.86], [3.164, 8.054, 10.209], [4.456, 3.144, 9.022], [2.625, 3.168, 13.851], [5.875, 2.416, 5.37], [7.478, 7.368, 6.199], [3.532, 6.531, 6.201], [8.811, 2.454, 8.281], [3.383, 9.444, 9.414], [6.568, 6.095, 6.736], [8.584, 3.572, 9.419], [5.734, 7.286, 14.146], [1.287, 3.08, 12.994], [2.935, 6.519, 7.722], [3.732, 4.6, 9.19], [10.207, 0.818, 5.313], [3.209, 9.513, 6.185], [1.572, 1.973, 11.778], [9.369, 8.252, 11.078], [9.077, 8.841, 12.497], [7.806, 9.923, 14.739], [9.013, 1.133, 9.197], [2.65, 5.409, 5.388], [6.499, 6.269, 8.357], [3.875, 0.609, 12.092], [4.184, 0.282, 5.809], [2.167, 3.931, 5.929], [1.156, 5.421, 9.696], [8.343, 9.506, 7.826], [10.048, 2.59, 7.261], [7.714, 6.696, 9.354], [0.148, 2.624, 14.08], [9.527, 10.202, 8.723], [7.589, 5.534, 10.491], [0.786, 3.398, 5.225], [3.614, 7.236, 11.597], [4.89, 8.599, 13.673], [9.975, 9.291, 9.988], [2.323, 0.054, 10.011], [0.944, 5.753, 11.293], [2.064, 4.099, 7.563], [2.787, 1.26, 10.987], [3.498, 8.228, 12.924], [1.741, 9.798, 5.589], [7.258, 3.947, 10.301], [8.673, 8.107, 7.032], [3.147, 9.31, 7.787], [10.268, 6.876, 11.257], [4.872, 10.01, 9.939], [5.316, 10.452, 11.458], [3.262, 2.797, 5.524], [2.335, 5.307, 8.634], [7.838, 7.878, 10.484], [8.166, 2.191, 13.584], [6.77, 2.216, 12.783], [5.3, 7.725, 16.83], [0.245, 10.005, 6.124], [3.908, 2.828, 21.884], [4.948, 2.873, 18.338], [10.158, 6.27, 18.365], [1.466, 2.827, 21.945], [8.621, 0.997, 17.872], [2.616, 4.576, 21.519], [9.116, 8.076, 19.93], [0.935, 9.652, 16.402], [0.027, 6.326, 20.42], [9.156, 9.831, 21.88], [10.193, 9.781, 18.201], [2.363, 6.217, 11.848], [0.552, 4.438, 12.25], [2.352, 9.977, 18.085], [7.661, 7.918, 16.055], [9.156, 2.831, 21.883], [6.714, 2.828, 21.938], [2.615, 1.076, 21.518], [6.396, 1.079, 20.119], [3.063, 6.363, 18.078], [7.862, 4.578, 21.512], [0.702, 2.623, 16.318], [1.466, 9.825, 21.943], [0.029, 2.828, 20.414], [9.118, 1.084, 19.927], [6.411, 9.606, 16.324], [3.483, 1.099, 17.776], [7.689, 9.628, 17.966], [4.54, 1.727, 16.188], [2.389, 8.382, 16.103], [2.615, 8.075, 21.52], [7.646, 6.067, 17.638], [8.926, 7.902, 17.796], [5.277, 6.329, 20.41], [6.391, 4.579, 20.121], [7.862, 8.077, 21.512], [4.914, 10.042, 17.985], [6.174, 2.918, 16.559], [3.868, 1.079, 19.933], [8.273, 6.368, 13.823], [6.715, 6.329, 21.936], [3.908, 9.831, 21.89], [6.456, 6.266, 15.873], [3.867, 8.082, 19.933], [3.535, 8.273, 17.669], [7.865, 1.079, 21.51], [1.144, 1.077, 20.129], [0.031, 9.826, 20.414], [7.719, 2.994, 17.936], [9.044, 4.6, 17.806], [0.048, 9.794, 14.546], [5.278, 2.828, 20.411], [7.28, 4.326, 15.492], [2.034, 0.991, 15.975], [10.296, 2.803, 18.23], [1.142, 4.579, 20.133], [1.468, 6.326, 21.951], [3.911, 6.329, 21.887], [10.135, 7.986, 16.228], [6.716, 9.829, 21.938], [5.778, 9.213, 12.389], [10.042, 4.316, 16.021], [9.113, 4.584, 19.928], [3.864, 4.582, 19.93], [9.156, 6.328, 21.892], [7.016, 1.078, 16.554], [1.144, 8.072, 20.131], [9.035, 8.385, 14.485], [5.277, 9.829, 20.415], [3.6, 4.531, 17.872], [9.815, 1.168, 16.277], [6.393, 8.079, 20.121], [6.452, 1.087, 11.602], [3.732, 1.377, 14.33], [5.033, 4.827, 16.537], [5.563, 2.34, 13.815], [6.779, 6.814, 12.355], [8.912, 4.272, 14.138], [9.272, 0.809, 14.362], [2.341, 3.061, 17.49], [4.811, 9.769, 14.791]]}, "structure_after_r2SCAN": {"cell_angstrom": [10.5, 10.5, 27.0], "elements": "O O O O O Si Si O O O O O O O Si O O Si O O O Si Si Si Si O O Si O O O Si O Si O O O O O O O Si O O O Si O Si O O Si Si O O Si O Si O O Si Si O O O Si O Si O O Si O Si O O O O Hf Hf O Hf Hf O O O O O O O O Hf O O Hf Hf O Hf O Hf Hf O O O Hf O Hf Hf O Hf O Hf O O O O Hf O Hf Hf O Hf O Hf O Hf O O O O O O O O O O O O O O O Hf Hf Hf O O O Tm O O Mg Tm Mg O O", "tags": "000100001100000111100001011101001111100100100110101111101101001110011110211212212211111222212122211111211222112122121222111211122212112221212112111111111", "positions_angstrom": [[8.595, 2.858, 5.049], [7.49, 2.323, 7.359], [4.572, 2.184, 7.644], [5.038, 6.614, 11.395], [8.938, 7.068, 8.301], [7.246, 3.088, 5.95], [4.482, 1.883, 6.054], [7.182, 4.684, 6.233], [5.985, 3.503, 9.406], [3.694, 2.278, 10.096], [0.291, 10.341, 7.714], [3.583, 8.041, 5.597], [9.866, 8.601, 6.008], [5.073, 6.066, 6.161], [10.054, 2.414, 5.651], [7.024, 3.671, 11.811], [3.146, 8.078, 10.16], [4.455, 3.168, 8.999], [2.584, 3.259, 13.696], [5.875, 2.416, 5.37], [7.478, 7.368, 6.199], [3.532, 6.531, 6.201], [8.811, 2.454, 8.281], [3.362, 9.474, 9.392], [6.568, 6.095, 6.736], [8.579, 3.579, 9.412], [5.726, 7.382, 14.014], [1.245, 3.148, 12.855], [2.935, 6.519, 7.722], [3.719, 4.614, 9.204], [10.207, 0.818, 5.313], [3.209, 9.513, 6.185], [1.514, 2.031, 11.649], [9.346, 8.298, 11.031], [9.038, 9.001, 12.382], [7.792, 10.04, 14.583], [9.013, 1.133, 9.197], [2.65, 5.409, 5.388], [6.499, 6.269, 8.357], [3.825, 0.643, 12.02], [4.184, 0.282, 5.809], [2.167, 3.931, 5.929], [1.12, 5.475, 9.639], [8.343, 9.506, 7.826], [10.048, 2.59, 7.261], [7.71, 6.726, 9.337], [0.106, 2.69, 13.922], [9.527, 10.202, 8.723], [7.634, 5.568, 10.461], [0.786, 3.398, 5.225], [3.605, 7.255, 11.528], [4.866, 8.681, 13.553], [10.015, 9.272, 9.934], [2.284, 0.079, 9.956], [0.919, 5.821, 11.229], [2.064, 4.099, 7.563], [2.744, 1.293, 10.912], [3.48, 8.268, 12.828], [1.741, 9.798, 5.589], [7.244, 4.001, 10.254], [8.673, 8.107, 7.032], [3.147, 9.31, 7.787], [10.24, 6.932, 11.232], [4.847, 10.071, 9.864], [5.278, 10.533, 11.374], [3.262, 2.797, 5.524], [2.335, 5.307, 8.634], [7.81, 7.929, 10.437], [8.132, 2.276, 13.453], [6.716, 2.304, 12.707], [5.284, 7.856, 16.678], [0.245, 10.005, 6.124], [3.864, 2.983, 21.674], [4.911, 3.028, 18.138], [10.118, 6.408, 18.156], [1.422, 2.982, 21.735], [8.587, 1.138, 17.674], [2.571, 4.732, 21.309], [9.072, 8.231, 19.721], [0.91, 9.774, 16.215], [-0.017, 6.481, 20.211], [9.112, 9.987, 21.671], [10.154, 9.924, 18.005], [2.351, 6.239, 11.781], [0.499, 4.498, 12.141], [2.303, 10.099, 17.906], [7.637, 8.033, 15.889], [9.112, 2.986, 21.673], [6.67, 2.984, 21.728], [2.57, 1.232, 21.308], [6.351, 1.234, 19.91], [3.041, 6.497, 17.861], [7.817, 4.733, 21.302], [0.663, 2.748, 16.131], [1.422, 9.98, 21.734], [-0.015, 2.983, 20.205], [9.074, 1.24, 19.717], [6.395, 9.735, 16.159], [3.433, 1.222, 17.61], [7.656, 9.765, 17.786], [4.509, 1.822, 16.04], [2.397, 8.545, 15.879], [2.571, 8.23, 21.311], [7.606, 6.193, 17.472], [8.895, 8.038, 17.612], [5.233, 6.484, 20.201], [6.347, 4.734, 19.911], [7.818, 8.233, 21.303], [4.873, 10.177, 17.812], [6.139, 3.036, 16.369], [3.824, 1.234, 19.723], [8.287, 6.487, 13.637], [6.671, 6.484, 21.726], [3.864, 9.986, 21.68], [6.417, 6.374, 15.738], [3.822, 8.238, 19.724], [3.504, 8.404, 17.475], [7.82, 1.234, 21.3], [1.099, 1.233, 19.919], [-0.014, 9.981, 20.204], [7.679, 3.135, 17.734], [9.012, 4.734, 17.604], [0.044, 9.906, 14.358], [5.233, 2.983, 20.202], [7.262, 4.457, 15.312], [2.0, 1.115, 15.784], [10.255, 2.951, 18.026], [1.097, 4.734, 19.923], [1.424, 6.481, 21.741], [3.867, 6.484, 21.677], [10.127, 8.11, 16.06], [6.672, 9.984, 21.729], [5.754, 9.287, 12.273], [10.016, 4.44, 15.816], [9.069, 4.74, 19.718], [3.82, 4.738, 19.721], [9.112, 6.483, 21.682], [6.99, 1.208, 16.366], [1.099, 8.228, 19.922], [9.013, 8.493, 14.34], [5.233, 9.985, 20.205], [3.558, 4.658, 17.669], [9.794, 1.286, 16.092], [6.349, 8.235, 19.912], [6.392, 1.189, 11.518], [3.666, 1.439, 14.216], [4.992, 4.95, 16.337], [5.522, 2.437, 13.742], [6.753, 6.872, 12.264], [8.886, 4.374, 13.949], [9.267, 0.904, 14.18], [2.298, 3.196, 17.289], [4.782, 9.87, 14.645]]}, "notes_on_the_results": {"known_limit": "Where our DFT code holds a lanthanide's 4f shell in the core, it uses pslibrary's PAW files with an added f projector. That projector was set by agreement with VASP, so a repeat in VASP isn't wholly independent. "}, "run_times": ["melt and quench of 2 cells with the learned potential PET-MAD, 64 runs (153 atoms): 1,889 to 3,567 s each on 4 vCPUs (AMD EPYC, Intel Xeon).", "r²SCAN relaxation in our DFT code, 128 runs (153 atoms): 100 to 646 s each on 16 vCPUs (AMD EPYC, Intel Xeon).", "HSE06 single point in our DFT code, 4 runs (153 atoms): 414 to 759 s each on 16 vCPUs (AMD EPYC)."]}